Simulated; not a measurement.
{"formula": "C20H14", "space_group": "P2_1", "property": "relaxed structure and formation energy", "method": {"name": "r²SCAN+rVV10", "program": "dft", "known_error": "On molecular and organic crystals with hydrogen in our tests, none with a Hubbard U, it put 14 formation energies 0.1 eV per atom below their measured enthalpies, and made volumes 5% too small, on average. Its competing phases and elements may have used any of our builds. Put on one zero, their energies agreed within 0.13 meV per atom in nine of ten, but about one magnetic run in fifty ended in another state."}, "notes": ["A learned potential took the relaxation's first steps, and DFT finished it. No distortion of lower symmetry was looked for, except any that an order of spins or orbitals brings, so the crystal may be unstable against one.", "The hull is built from a list of measured and predicted phases of these elements, in the same method. Most of those were relaxed by a learned potential and then loosely by DFT, which in a few left the potential's cell as it was.", "The formation energy leaves out zero-point energy, which matters with so much hydrogen.", "The cohesive energy is relative to free atoms, and not to free molecules.", "An organic compound can lie far above the hull and still keep, since its bonds change only over high barriers.", "The groups are judged by their atoms' distances, and leave out bonds to metals.", "A label such as C1 counts that element's sites, in the structure's order.", "The formation energy is relative to graphite and H₂ molecules.", "Our list of phases has no other structure of this formula, so none was compared.", "In a crystal of molecules, the gap in r²SCAN+rVV10 was typically 35 to 45% narrower than by G₀W₀ in our tests."], "structure": {"cell": {"a": 6.393, "b": 7.305, "c": 13.796, "beta": 95.6}, "sites": [["C", "2a", 0.0003, 0, 0.4068], ["C", "2a", 0.0364, 0.0329, 0.5076], ["C", "2a", 0.0594, 0.4386, 0.7949], ["C", "2a", 0.1286, 0.8902, 0.2557], ["C", "2a", 0.1502, 0.0676, 0.9706], ["C", "2a", 0.1628, 0.9186, 0.3572], ["C", "2a", 0.1751, 0.0222, 0.8747], ["C", "2a", 0.1912, 0.548, 0.6474], ["C", "2a", 0.2206, 0.5175, 0.7461], ["C", "2a", 0.226, 0.9892, 0.5606], ["C", "2a", 0.2429, 0.0265, 0.6642], ["C", "2a", 0.2366, 0.3411, 0.2896], ["C", "2a", 0.3208, 0.1269, 0.033], ["C", "2a", 0.354, 0.8722, 0.4121], ["C", "2a", 0.3723, 0.0341, 0.8391], ["C", "2a", 0.3863, 0.9075, 0.5098], ["C", "2a", 0.3997, 0.9905, 0.736], ["C", "2a", 0.405, 0.411, 0.2806], ["C", "2a", 0.4559, 0.5884, 0.0966], ["C", "2a", 0.4819, 0.6368, 0.0012], ["H", "2a", -0.0041, 0.0571, 0.9965], ["H", "2a", 0.0403, 0.9759, 0.8273], ["H", "2a", 0.0888, 0.594, 0.4554], ["H", "2a", 0.0855, 0.4137, 0.8726], ["H", "2a", 0.09, 0.2791, 0.3011], ["H", "2a", 0.1054, 0.0939, 0.6881], ["H", "2a", 0.2541, 0.8308, 0.2184], ["H", "2a", 0.3145, 0.6095, 0.6097], ["H", "2a", 0.2999, 0.1649, 0.1075], ["H", "2a", 0.3012, 0.5942, 0.1224], ["H", "2a", 0.3689, 0.554, 0.7865], ["H", "2a", 0.348, 0.6848, 0.9537], ["H", "2a", 0.4772, 0.8086, 0.375], ["H", "2a", 0.4645, 0.3717, 0.4511]], "relaxed_in": "r²SCAN+rVV10", "before_relaxation": {"source": "a measured one from the Crystallography Open Database", "space_group": "P2_1", "cell": {"a": 6.486, "b": 7.548, "c": 13.907, "beta": 95.82}, "sites": [["C", "2a", 0.0033, 0, 0.4066], ["C", "2a", 0.0402, 0.0329, 0.5072], ["C", "2a", 0.0574, 0.4365, 0.7922], ["C", "2a", 0.1243, 0.8894, 0.2578], ["C", "2a", 0.1514, 0.0646, 0.9681], ["C", "2a", 0.1614, 0.9196, 0.3589], ["C", "2a", 0.1751, 0.018, 0.8729], ["C", "2a", 0.1854, 0.5473, 0.6474], ["C", "2a", 0.214, 0.5154, 0.7444], ["C", "2a", 0.2239, 0.9885, 0.5597], ["C", "2a", 0.2423, 0.026, 0.6639], ["C", "2a", 0.2533, 0.3382, 0.2887], ["C", "2a", 0.3169, 0.1272, 0.028], ["C", "2a", 0.3485, 0.8736, 0.4135], ["C", "2a", 0.3673, 0.034, 0.8377], ["C", "2a", 0.3805, 0.9083, 0.5105], ["C", "2a", 0.394, 0.9891, 0.7352], ["C", "2a", 0.414, 0.4073, 0.2805], ["C", "2a", 0.4661, 0.5928, 0.0999], ["C", "2a", 0.4926, 0.6408, 0.0058], ["H", "2a", 0.0198, 0.053, 0.9918], ["H", "2a", 0.0597, 0.9752, 0.8319], ["H", "2a", 0.0655, 0.5875, 0.4606], ["H", "2a", 0.0789, 0.4161, 0.8599], ["H", "2a", 0.1241, 0.2826, 0.2954], ["H", "2a", 0.127, 0.0872, 0.6849], ["H", "2a", 0.2288, 0.8352, 0.2247], ["H", "2a", 0.2926, 0.6015, 0.616], ["H", "2a", 0.2993, 0.1608, 0.0925], ["H", "2a", 0.3325, 0.6002, 0.1219], ["H", "2a", 0.3415, 0.5471, 0.78], ["H", "2a", 0.3778, 0.6834, 0.9644], ["H", "2a", 0.4546, 0.8173, 0.3823], ["H", "2a", 0.4905, 0.3782, 0.4548]]}}, "values": {"formation_energy_eV_per_atom": 0.09, "energy_above_hull_meV_per_atom": 222, "cohesive_energy_eV_per_atom": 5.41, "band_gap_eV": 2.15, "gap_is_direct": true, "least_direct_gap_eV": 2.15, "density_g_per_cm3": 1.32, "volume_Å3_per_atom": 9.43, "magnetic_order": "none", "covalent_groups_of_non_metals_per_formula_unit": {"C20H14": 1}, "dimensions_of_bonding": 0, "is_polar": true, "nearest_neighbours_Å": {"C–H": 1.07, "C–C": 1.21}, "neighbours": {"C1, C6, C10, C15 and C17": "3 C at 1.36 to 1.48 Å", "C2, C3, C4, C5, C7, C8, C9, C11, C13, C14, C16, C19 and C20": "1 H at 1.08 to 1.09 Å and 2 C at 1.36 to 1.45 Å (C–C–C 119 to 131°)", "C12": "1 H at 1.07 Å and 1 C at 1.21 Å", "C18": "2 C at 1.21 and 1.42 Å (177° apart)", "H1, H2, H3, H4, H5, H6, H7, H8, H9, H10, H11, H12, H13 and H14": "1 C at 1.07 to 1.09 Å"}, "lowest_mixture_of_other_formulas": [{"formula": "CH4", "space_group": "I-43m", "share_of_atoms": 0.515, "formation_energy_eV_per_atom": -0.258, "structure_is_from": "the Materials Project"}, {"formula": "C", "share_of_atoms": 0.485}], "energy_above_that_mixture_meV_per_atom": 222}, "measured": ["Measured at 180 K: a = 6.486 Å, b = 7.548 Å, c = 13.907 Å and β = 95.82° (Zhou et al., Organic letters, 2016; COD 1555524). The relaxed volume is 5.3% smaller. In the measured cell, the relaxed fractional coordinates put every atom but H within 0.12 Å of its measured place, and every H within 0.25 Å. A measured place of H is often rough, above all where it was found with X-rays, which hardly see H and put it too near the atom that it is bonded to. One C atom's nearest C in the measured crystal lies at 1.18 Å, and in the relaxed one those two lie 1.21 Å apart. Either the calculation or the measurement may be at fault, since published coordinates are often much less sure than the cell.", "Measured: volume 9.96 Å³/atom (180 K, diffraction)."], "notes_on_the_results": {"notes": ["Its volume ends 5% smaller than in the measured structure from which it began. The calculation leaves out thermal and zero-point expansion.", "The strongest bonds, judged by their lengths, form separate C₂₀H₁₄ groups, and the shortest contact between those is H–H at 2.19 Å. Between atoms other than H it is C–C at 3.27 Å.", "No moments survive from a start with parallel spins.", "The band gap is direct, at the zone-boundary point k = (0, 0, 0.5). Here k is in the reciprocal axes of the conventional cell."]}, "run_times": {"relaxation_and_ground_state": ["The learned potential PET-MAD, first guess at the structure, which DFT may not use (68 atoms): 50 s on 4 vCPUs (AMD EPYC).", "r²SCAN+rVV10 single point (68 atoms, 18 k-points, spin-polarised): 24 s on 16 vCPUs (Intel Xeon).", "r²SCAN+rVV10 relaxation, 3 runs (68 atoms): from 20 s (18 k-points, 2 steps) to 41 s (18 k-points, 12 steps) on 16 vCPUs (Intel Xeon), summing to 1.7 min.", "r²SCAN+rVV10 single point with band energies, 2 runs (68 atoms, 18 k-points): 16 s (bands at 5 k-points) and 21 s (bands at 43 k-points) on 16 vCPUs (Intel Xeon).", "Together these used 46 vCPU-minutes."]}}